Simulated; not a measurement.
{"property": "migration barrier of a dopant or an impurity", "host": "Ta", "host_structure": "bcc", "guest": "Nb", "defect": "Nb on a site of Ta, paired with a vacancy of Ta", "definition": "The highest point of the lowest path that was found on which the guest can travel without end in at least one direction, counted from the defect's lowest form (a form is a relaxed local minimum). As for diffusion in equilibrium, the path needn't pass through that form, though a guest that starts there has to get out of it first. Only paths on which the vacancy stays within 4.7 Å of the guest's site count, so the path has any way that the vacancy needs round the guest as well as their exchange. It leaves out the energy to form the vacancy.", "method": "Plane-wave PAW DFT in our DFT code, on the host's r²SCAN lattice, with the supercell fixed and all atoms free. Forms were relaxed from many starts and joined by climbing-image elastic bands, in r²SCAN at 420 eV, in 128 sites with 2×2×2 k-points. In all it took 8 relaxations and 12 bands in r²SCAN. r²SCAN's barrier is from single points on the deciding structures, at 520 eV with 4×4×4 k-points. It has no spin polarisation. There is no zero-point, thermal, spin–orbit or added dispersion term.", "known_errors": "r²SCAN missed 10 measured activation energies of solutes in Cu and Al by 0.23 eV on average (at worst 0.56 too low). No other host was checked. The search can miss a lower form or path. A second one, with other random starts and twice the effort, moved 3 of 97 barriers by over 0.1 eV. VASP, on the same structures, came within 0.02 eV of 18 r²SCAN barriers of closed-shell defects in hosts with a gap, on average, and 0.11 at worst.", "migration_barrier_eV": {"r2SCAN": 0.8}, "r2SCAN_barrier_is_for_travel": "in all three dimensions", "highest_hop_in_which_the_guest_moves": {"top_over_the_lowest_form_eV": {"r2SCAN": 0.63}, "top_over_its_own_lower_end_in_r2SCAN_as_relaxed_eV": 0.62}, "diffusion_by_thermal_vacancies": {"about": "The activation energy is the formation energy, less the binding (positive if they attract), plus the migration barrier, all in r²SCAN.", "r2SCAN_vacancy_formation_eV": 3.05, "r2SCAN_binding_of_the_lowest_pair_eV": -0.01, "r2SCAN_activation_energy_eV": 3.86}, "directions": {"about": "These are r²SCAN's as relaxed, and those by extent count from form A. Directions and planes are in the conventional cell, and stand for their equivalents, which together may span more dimensions than one path does. All but the lowest had a lighter search, and so are upper bounds.", "r2SCAN_barriers_by_extent_of_travel_eV": {"in all three dimensions": 0.8}}, "path": {"about": "Structures and energies here are r²SCAN's as relaxed, before the final single points, and energies count from form A. A letter stands for all of a form's copies by symmetry, and a hop may be taken either way. Up to five of the lowest forms are listed, with those on the path. Other atoms than those named may lie well off their sites.", "forms": {"A": {"r2SCAN_energy_eV": 0.0, "is": "Nb on a site of Ta, with a site of Ta empty 3.3 Å from its own. Nearest to the guest are 8 Ta at 2.80 to 2.86 Å and 5 Ta at 3.25 to 3.31 Å."}, "B": {"r2SCAN_energy_eV": 0.0, "is": "Nb on a site of Ta, with a site of Ta empty 2.9 Å from its own. Nearest to the guest are 10 Ta at 2.86 to 3.15 Å and 3 Ta at 3.40 Å."}, "C": {"r2SCAN_energy_eV": 0.01, "is": "Nb on a site of Ta, with a site of Ta empty 4.7 Å from its own. Nearest to the guest are 8 Ta at 2.84 to 2.89 Å and 6 Ta at 3.30 to 3.34 Å."}}, "hops": [{"hop": 1, "between": ["B", "C"], "largest_moves": "Ta by 2.5 Å", "r2SCAN_energies_along_it_eV": [0.0, 0.18, 0.54, 0.8, 0.58, 0.19, 0.01], "is_the_highest": true}, {"hop": 2, "between": ["B", "B"], "largest_moves": "Nb by 2.5 Å", "r2SCAN_energies_along_it_eV": [0.0, 0.17, 0.49, 0.62, 0.48, 0.16, 0.0]}], "a_sequence_of_hops_that_repeats": [1, 1, 2], "at_the_highest_saddle": "Nearest to the guest are 14 Ta at 2.84 to 3.46 Å.", "r2SCAN_top_of_the_lowest_path_found_that_passes_through_A_as_relaxed_eV": 0.86}, "r2SCAN_as_relaxed_by_sites_in_the_supercell_eV": {"128": 0.8}, "structures": {"about": "The cells are the host's r²SCAN ones. The atoms are those within 4.5 Å of the guest, in Å from it, as r²SCAN relaxed them. The saddle needn't lie beside the lowest form.", "space_group": "Im-3m (229)", "conventional_cell_ang": [[3.305, 0.0, 0.0], [0.0, 3.305, 0.0], [0.0, 0.0, 3.305]], "supercell_ang": [[0.0, 13.219, 0.0], [13.219, 0.0, 0.0], [0.0, 0.0, -13.219]], "lowest_form": ["Nb 0.00 0.00 0.00", "Ta -1.56 1.65 1.65", "Ta -1.56 -1.65 1.65", "Ta -1.56 1.65 -1.65", "Ta -1.56 -1.65 -1.65", "Ta 1.80 1.57 1.57", "Ta 1.80 1.57 -1.57", "Ta 1.80 -1.57 -1.57", "Ta 1.80 -1.57 1.57", "Ta -3.25 0.00 0.00", "Ta 0.09 3.30 0.00", "Ta 0.09 0.00 3.30", "Ta 0.09 -3.31 0.00", "Ta 0.09 0.00 -3.31"], "highest_saddle": ["Nb 0.00 0.00 0.00", "Ta 1.57 -1.79 -1.55", "Ta -1.79 1.57 -1.55", "Ta 1.57 1.57 1.79", "Ta -1.71 -1.71 -1.56", "Ta -1.72 1.54 1.74", "Ta 1.54 -1.72 1.74", "Ta -1.73 -1.73 1.72", "Ta -0.02 -0.02 -3.18", "Ta -0.15 3.23 0.07", "Ta 3.23 -0.15 0.07", "Ta -0.09 -3.39 0.09", "Ta -3.39 -0.09 0.09", "Ta -0.10 -0.10 3.40", "Ta 2.39 2.39 -0.76", "Ta 0.01 3.13 -3.12", "Ta 3.13 0.01 -3.12"]}, "warnings_in_any_run_including_those_set_aside": {"cutoff_below_recommended": "The cutoff of 420 eV is below the recommended 500 eV."}, "run_times": ["a stretch of the search, which is many r²SCAN relaxations and elastic bands, in our DFT code, 2 runs (127 atoms): 2,893 to 6,294 s each on 32 vCPUs (AMD EPYC).", "r²SCAN single point, at the higher cutoff and on the finer mesh, in our DFT code, 5 runs (127 atoms): 454 to 566 s each on 16 vCPUs (AMD EPYC).", "r²SCAN relaxation and single point of a cell without the pair, in our DFT code, 3 runs (127 to 128 atoms): 562 to 767 s each on 16 vCPUs (AMD EPYC)."]}